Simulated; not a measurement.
{"formula": "UIr2Si2", "space_group": "I4/mmm", "property": "Mössbauer parameters", "of": {"nucleus": "193Ir"}, "method": {"name": "r²SCAN", "program": "dft", "known_error": "These runs use the DFT code's usual PAW data, as the ground state did."}, "notes": ["The hyperfine field rests on the calculated magnetic order, leaves out its orbital and dipolar parts, which can be as large, and isn't given as a value. It has hardly been tested at this nucleus, and may be several times off.", "Spin–orbit coupling is left out, which can move the gradients at and beside U and Ir. In our tests it moved some heavy elements' by next to nothing, and Bi's in Bi₂Se₃ by over half.", "The gradients are those of the magnetic state, whose order, uneven filling of the orbitals or slight distortion can give a site a gradient or an asymmetry that the structure's symmetry forbids.", "The remaining notes are on the crystal's structure and ground state.", "A partly filled 5f shell has several states in r²SCAN, and a calculation can end in one that is up to 0.1 eV per atom above the lowest, with another gap and another ranking of the magnetic orders. In our tests, r²SCAN's volumes for metals with moments on uranium ran from 4% too small to 7% too large.", "DFT can miss strong correlation in the 5f bands of uranium, so the real states at the Fermi level may be quite different.", "r²SCAN can give a metal moments that are too large, or that the real one lacks, and can choose the wrong order."], "caution": "The crystal's structure or ground state is in some doubt; see the notes after the results.", "structure": {"cell": {"a": 4.065, "c": 9.998}, "sites": [["U", "2a", 0, 0, 0], ["Ir", "4d", 0, 0.5, 0.25], ["Si", "4e", 0, 0, 0.3803]], "relaxed_in": "r²SCAN", "starting_structure": "a calculated one from the Materials Project"}, "values": {"sites": {"Ir": {"isomer_shift_mm_per_s": -0.04, "quadrupole_splitting_mm_per_s": -1.46, "Vzz_1e21_V_per_m2": -9.47, "asymmetry": 0, "Vzz_axis": "along c", "contact_hyperfine_field_T": null}}}, "ground_state": {"method": "r²SCAN", "program": "dft", "energy_above_hull_meV_per_atom": 0, "magnetic_order": "antiferromagnetic"}, "notes_on_the_results": {"notes": ["The parameters are for atoms at rest. Velocities are for the γ ray of 73 keV. The splitting has the sign of eQVzz, for the ground level's tabulated quadrupole moment Q of +751 mb (Stone, IAEA, INDC(NDS)-0833, 2021).", "At Ir the calculation gives a contact hyperfine field of zero.", "By Löwdin's projections in the DFT code, Ir's d orbitals hold 8.01 electrons, and dxy + dx²−y² − (dxz + dyz)/2 − dz² is −0.09, with z along the axis of Vzz. These counts move charge from anions to cations, so they compare only between sites with like neighbours, and to about 0.03 electron. A positive imbalance makes Vzz more positive, but uneven p orbitals, which aren't counted, often outweigh it.", "The isomer shift is against Ir metal, from the density at the nucleus by a straight line that is fitted to the measured shifts of 7 sites. So few sites make the known error itself unsure, and five of them are complex ions, which we calculated in salts of our own choice.", "The remaining notes are on the crystal's structure and ground state.", "The ground state's moments on uranium are the spins alone, without the orbital moments that spin–orbit coupling brings. The real moments on uranium, and their order, may be quite different, and in many such metals they vanish."]}, "run_times": {"this_property": ["r²SCAN single point with electric field gradients (10 atoms, 2,352 k-points, spin-polarised): 38 s on 16 vCPUs (Intel Xeon).", "r²SCAN single point with electric field gradients on a coarser k-mesh as a check (10 atoms, 1,152 k-points, spin-polarised): 4.2 min on 4 vCPUs (Intel Xeon).", "r²SCAN single point (10 atoms, 576 k-points, spin-polarised): 34 s on 16 vCPUs (AMD EPYC).", "Together these used 36 vCPU-minutes."]}}